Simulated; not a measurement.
{"formula": "Rb2AuBrF8", "space_group": "Immm", "property": "Mössbauer parameters", "of": {"nucleus": "197Au"}, "method": {"name": "r²SCAN", "program": "dft", "known_error": "Those of linear gold(I) were 11 to 38% too small, and those of square-planar gold(III) up to 1.9 mm/s off, most of all where the measured one is near zero."}, "notes": ["Spin–orbit coupling is left out, which can move the gradients at and beside Au. In our tests it moved some heavy elements' by next to nothing, and Bi's in Bi₂Se₃ by over half.", "The remaining notes are on the crystal's structure and ground state.", "In our tests on compounds of Rh, Ir, Pd, Pt or Au with oxygen or a halogen, the gap in r²SCAN was typically 30 to 50% narrower than HSE06's, which may itself be too wide."], "structure": {"cell": {"a": 5.211, "b": 6.55, "c": 12.056}, "sites": [["Rb", "4i", 0, 0, 0.2177], ["Au", "2b", 0, 0.5, 0.5], ["Br", "2d", 0.5, 0, 0.5], ["F", "4g", 0, 0.2079, 0], ["F", "4j", 0.5, 0, 0.3407], ["F", "8l", 0, 0.2971, 0.3834]], "relaxed_in": "r²SCAN", "starting_structure": "a calculated one, made by putting other elements into a structure from the Materials Project or the Crystallography Open Database and relaxing it with the learned potential PET-OMat"}, "values": {"sites": {"Au": {"isomer_shift_mm_per_s": null, "quadrupole_splitting_mm_per_s": -2.0, "Vzz_1e21_V_per_m2": -18.6, "asymmetry": 0.27, "Vzz_axis": "along a"}}}, "ground_state": {"method": "r²SCAN", "program": "dft", "energy_above_hull_meV_per_atom": 2, "magnetic_order": "none"}, "notes_on_the_results": {"notes": ["The parameters are for atoms at rest. Velocities are for the γ ray of 77.3 keV. The splitting has the sign of eQVzz, for the ground level's tabulated quadrupole moment Q of +547 mb (Stone, IAEA, INDC(NDS)-0833, 2021).", "At Au the isomer shift comes out as −0.44 mm/s.", "By Löwdin's projections in the DFT code, Au's d orbitals hold 8.82 electrons, and dxy + dx²−y² − (dxz + dyz)/2 − dz² is −0.90, with z along the axis of Vzz. These counts move charge from anions to cations, so they compare only between sites with like neighbours, and to about 0.03 electron. A positive imbalance makes Vzz more positive, but uneven p orbitals, which aren't counted, often outweigh it.", "The isomer shift is against a source in Pt, from the density at the nucleus by a straight line that is fitted to the measured shifts of 12 sites. It misses those by nearly a fifth of their range, so the shift isn't given as a value."]}, "run_times": {"this_property": ["r²SCAN single point with electric field gradients (12 atoms, 240 k-points): 24 s on 4 vCPUs (Intel Xeon).", "r²SCAN single point (12 atoms, 240 k-points): 34 s on 4 vCPUs (Intel Xeon).", "Together these used 3.9 vCPU-minutes."]}}